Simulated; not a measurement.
{"formula": "SrCoO2Br", "space_group": "Cmcm", "property": "refractive index and optical absorption", "method": {"name": "r²SCAN+U by independent particles, moved to HSE06's gap, without excitons, local fields, phonons or spin–orbit coupling", "program": "dft", "known_error": "We have no test on magnets, and in our tests on 54 other crystals with direct gaps over 1.2 eV, it missed the refractive index measured below the gap by 3% on average."}, "notes": ["In a magnet one shift for all transitions is crude, and those within an ion's own shell, which colour many such crystals, are missing.", "The onsets share the error of HSE06's gap. In our tests on 44 magnetic insulators of 3d metals, HSE06 missed the measured gap, mostly an edge of absorption, by 0.7 eV on average, and was usually too wide.", "Coordinates of k are in the reciprocal axes of the conventional cell.", "The remaining notes are on the crystal's structure and ground state.", "In our tests on oxides, the gap in r²SCAN with a U missed measured ones by 0.5 eV on average, and was about as often too wide as too narrow.", "r²SCAN+U can choose the wrong magnetic order, or give one to a crystal that really has none."], "values": {"refractive_index_at_long_wavelengths": 1.88, "electronic_permittivity": 3.55, "refractive_index_at_589_nm": 1.94, "refractive_index_at_589_nm_by_polarisation": {"along a": 1.98, "along b": 1.74, "along c": 2.07}, "birefringence_at_long_wavelengths": 0.283, "birefringence_at_589_nm": 0.328, "abbe_number": 22, "onset_of_direct_absorption_at_1_per_μm_eV": 3.53, "onset_above_band_gap_eV": 0.0, "onset_of_direct_absorption_at_10_per_μm_eV": 4.79, "direct_absorption_at_589_nm_per_μm": 0, "efficiency_of_an_ideal_solar_cell_0.5_μm_thick_by_direct_absorption_percent": 1.1}, "structure": {"cell": {"a": 5.606, "b": 12.909, "c": 5.368}, "sites": [["Sr", "4c", 0, 0.1171, 0.25], ["Co", "4c", 0, 0.4885, 0.25], ["O", "8e", 0.2792, 0, 0], ["Br", "4c", 0, 0.7511, 0.25]], "relaxed_in": "r²SCAN+U (U = 2.3 eV on Co)", "starting_structure": "a calculated one from the Alexandria database"}, "ground_state": {"method": "r²SCAN+U", "program": "dft", "energy_above_hull_meV_per_atom": 15, "magnetic_order": "antiferromagnetic"}, "notes_on_the_results": {"notes": ["Every transition is moved up by 1.46 eV, which makes the least direct gap 3.53 eV, as in HSE06. That is also its band gap.", "The transition across r²SCAN+U's least direct gap, at a point near k = (0.47, 0, 0.5), is weak: its Kane energy 2|p|²/m is 0.24 eV, as a mean over polarisations (0.71 along a, 0.00 along b and 0.00 along c). The first transition at that point whose mean Kane energy is 1 eV or more lies 1.63 eV higher.", "Some polarisation reaches 1 per μm at 3.53 eV, and at 4.25 eV all of them do, a spread of 0.72 eV. By axis, it is first reached at 3.53 eV along a, 4.25 eV along b and 3.93 eV along c.", "Up to 11 eV, the mean ε₂, smoothed by 0.1 eV, has 5 peaks, of which the lowest in energy and the most prominent are 0.49 at 3.7 eV, 3.8 at 5.2 eV, 2.7 at 7.9 eV and 6.1 at 9.4 eV."]}, "run_times": {"this_property": ["HSE06 single point with band energies (10 atoms, 36 k-points, bands at 4 k-points, spin-polarised): 49 s on 16 vCPUs (Intel Xeon).", "r²SCAN+U single point with independent-particle optics (10 atoms, 200 k-points, 100-point k-mesh for the optics, 105 bands, k·p interpolation between the k-points, spin-polarised): 2.1 min on 4 vCPUs (AMD EPYC).", "r²SCAN+U single point with independent-particle optics (10 atoms, 200 k-points, 1 k-point for the optics, 37 empty bands, spin-polarised): 73 s on 4 vCPUs (AMD EPYC).", "Together these used 26 vCPU-minutes."]}}